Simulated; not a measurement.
{"formula": "Sr2Pt3AuAs4", "space_group": "P-4m2", "property": "vacancy", "of": {"defect": "Pt vacancy", "charge": 0}, "method": {"name": "r²SCAN supercell, relaxed in a fixed cell", "program": "dft", "known_error": "In 25 pure metals the vacancy's energy was 0.3 eV from the measured one on average and up to 1.1 eV off; no alloy or metallic compound was checked, and of magnetic compounds only two oxides, whose O vacancies were 0.3 and 0.9 eV too high."}, "notes": ["An element's sites are numbered in the order in which the structure lists them.", "The values leave out spin–orbit coupling."], "structure": {"cell": {"a": 4.495, "c": 10.112}, "sites": [["Sr", "2g", 0, 0.5, 0.2512], ["Pt", "1a", 0, 0, 0], ["Pt", "2g", 0, 0.5, 0.6148], ["Au", "1b", 0.5, 0.5, 0], ["As", "1c", 0.5, 0.5, 0.5], ["As", "1d", 0, 0, 0.5], ["As", "2g", 0, 0.5, 0.8605]], "relaxed_in": "r²SCAN", "starting_structure": "a calculated one from the Alexandria database"}, "values": {"formation_energy_with_its_atom_put_in_its_element_eV": null, "element_as": null, "change_of_net_moment_muB": null}, "ground_state": {"method": "r²SCAN", "program": "dft", "energy_above_hull_meV_per_atom": 107, "magnetic_order": "none"}, "notes_on_the_results": {"notes": ["Its energy isn't settled. The crystal itself has a lower form, into which the defect lets it relax. With the atom put back, the supercell of 50 atoms relaxes to 7 meV per atom under the crystal, or 0.34 eV in all. There Pt has moved furthest, by 0.58 Å, and to within 0.1 Å the space group is P-4. In a metal, so small a gain may come from the sampling of k-points. In a supercell of 50 atoms that repeats every 10.1 Å, the calculation gave 0.16 eV for the vacancy on Pt1, against fcc Pt (space group Fm-3m). The vacancy is set against the supercell relaxed without it, which lies 0.34 eV under the undistorted crystal. A lone vacancy's energy in this crystal may be very different, so nothing here counts as a value. A learned potential (PET-OMat) gave DFT its first guess."]}, "run_times": {"this_property": ["The learned potential PET-OMat, relaxations of a supercell with a vacancy (49 atoms, 2 defect positions): 56 s on 16 vCPUs (AMD EPYC).", "r²SCAN relaxation in a fixed cell, 3 runs (3×3×3 k-mesh): from 72 s (49 atoms, 8 steps) to 1.7 min (50 atoms, 11 steps) on 16 vCPUs (Intel Xeon), summing to 4.3 min.", "r²SCAN single point, 7 runs: from 38 s (49 atoms, 3×3×3 k-mesh) to 2.7 min (49 atoms, 128 k-points) on 16 vCPUs (Intel Xeon), summing to 9.7 min.", "r²SCAN single point, 2 runs (10 atoms): 18 s (135 k-points) and 51 s (640 k-points) on 4 vCPUs (Intel Xeon).", "Together these used 4.1 vCPU-hours.", "Its runs, timed or not, include those on the perfect crystal, but not any shared ones behind its element's energy."]}}